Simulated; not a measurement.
{"formula": "SrYbSi4N7", "space_group": "P6_3mc", "property": "magnetic ground state among collinear orders", "method": {"name": "r²SCAN", "program": "dft", "known_error": "On compounds of Ce, Yb and the actinides in our tests, it told rightly whether a magnet has a net moment or is an antiferromagnet in 29 of 41, and gave moments to 30 of 43 that have no magnetic order."}, "notes": ["The moments are spins alone, and a site's is that within a sphere whose radius is about 0.4 of its atom's shortest bond.", "The values with spin–orbit coupling rest on a further run, with no atom moved and the spins started along c. All the others leave it out.", "r²SCAN binds trivalent Yb too weakly, by about 0.6 eV for each Yb atom beyond its usual error, and divalent YbCl₂ by 0.4, in our tests against measurement. It also puts Yb's filled 4f levels too high, which narrows the gap of a compound of divalent Yb or closes it.", "Beside the open 4f shell of trivalent Ce, Eu or Yb, the gap in r²SCAN usually opens at the 4f levels, and was 4 to 8 times too narrow in our tests on five oxides."], "caution": "Some of these results are doubtful; see the notes after them.", "structure": {"cell": {"a": 5.981, "c": 9.756}, "sites": [["Sr", "2b", "1/3", "2/3", 0], ["Yb", "2b", "1/3", "2/3", 0.3707], ["Si", "2a", 0, 0, 0.4464], ["Si", "6c", 0.1737, 0.8263, 0.6804], ["N", "2a", 0, 0, 0.2556], ["N", "6c", 0.154, 0.846, 0.5065], ["N", "6c", 0.4893, 0.5107, 0.7337]], "relaxed_in": "r²SCAN", "starting_structure": "a calculated one from the Materials Project"}, "values": {"magnetic_order": "ferromagnetic", "kind_of_order_is_decided_in_this_method": false, "net_moment_μB_per_formula_unit": 1.0, "magnetisation_T": 0.077, "site_moments_μB": {"Yb": 0.92}, "with_spin_orbit": {"sizes_of_spin_moments_μB": {"Yb": 0.84}, "net_spin_moment_μB_per_formula_unit": 0.91}, "without_it_on_the_same_k_points": {"sizes_of_spin_moments_μB": {"Yb": 0.92}, "net_spin_moment_μB_per_formula_unit": 1.0}, "list_of_orders_from_another_structure_or_filling": [{"order": "spins opposed in half of the Yb–Yb pairs at 5.98 Å", "energy_meV_per_magnetic_atom": -0.8}, {"order": "spins opposed in 2/3 of the Yb–Yb pairs at 5.98 Å", "energy_meV_per_magnetic_atom": -0.6}, {"order": "parallel spins", "energy_meV_per_magnetic_atom": 0}]}, "ground_state": {"method": "r²SCAN", "program": "dft", "energy_above_hull_meV_per_atom": 0}, "notes_on_the_results": {"notes": ["By their coarse meshes of k-points, the list's energies can be several meV off.", "The runs in the list of orders had another structure, spin state or filling of the orbitals than the ground state, so their energies don't measure the coupling of its spins.", "The lowest orders that were compared lie within 1 meV per magnetic atom of each other, so in this method the crystal would order only below about 10 K, if at all, unless other pairs of spins couple more strongly.", "The magnetic order is undecided, since the lowest states are too close to rank with confidence. One of them has opposed spins and no net moment, and the values are for another.", "No state is clearly lower than this one, of those found from 15 collinear starts. The list's distances and energies, per Yb, are from rougher runs with fewer k-points, on one structure close to the final one. With the two compared states relaxed and with the full k-points, the best other state lies 0.8 meV per Yb lower. That is so slight that parallel spins are shown by convention. The gap depends on the order: in r²SCAN and on the same k-points, another state, with opposed spins and no net moment, has a gap that is 0.11 eV wider.", "Parallel spins gain 223 meV per Yb on leaving the crystal's symmetry, under which the electrons share a degenerate level's orbitals equally. That comes from filling some of those orbitals rather than others, together with the distortion, and mostly from the filling if the atoms hardly move.", "Spin–orbit coupling, which the search of orders leaves out, splits an f shell's levels by itself, so the real crystal may gain nothing by distorting."]}}